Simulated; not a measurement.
{"formula": "C7H8N2O", "space_group": "P2_1", "property": "spin–orbit splittings at the band edges", "method": {"name": "r²SCAN with spin–orbit coupling", "program": "dft", "known_error": "In our tests on 11 semiconductors with no atom heavier than tellurium, r²SCAN's split-off energies were typically 5% under the measured ones (in Carrier and Wei, arXiv:cond-mat/0403409), while its gaps are usually too narrow, and its spin splittings have had only one test against measurement (Sakano et al., arXiv:1205.3005)."}, "notes": ["The bands, and so the gap, were made self-consistent with spin–orbit coupling, with no atom moved.", "Coordinates of k are in the reciprocal axes of the conventional cell.", "The remaining notes are on the crystal's structure and ground state.", "In a crystal of molecules, the gap in r²SCAN+rVV10 was typically 35 to 45% narrower than by G₀W₀ in our tests."], "structure": {"cell": {"a": 4.595, "b": 5.164, "c": 13.607, "beta": 95.19}, "sites": [["C", "2a", 0.0246, 0.0065, 0.1995], ["C", "2a", 0.0568, 0.3414, 0.7273], ["C", "2a", 0.1189, 0.5, 0.895], ["C", "2a", 0.21, 0.8656, 0.6078], ["C", "2a", 0.2835, 0.1646, 0.7487], ["C", "2a", 0.346, 0.3248, 0.9159], ["C", "2a", 0.427, 0.157, 0.8435], ["H", "2a", 0.0514, 0.8526, 0.3466], ["H", "2a", 0.0537, 0.6298, 0.9517], ["H", "2a", 0.2027, 0.1411, 0.2169], ["H", "2a", 0.2331, 0.5988, 0.4986], ["H", "2a", 0.3976, 0.4703, 0.3222], ["H", "2a", 0.3939, 0.5219, 0.1406], ["H", "2a", 0.428, 0.2039, 0.4455], ["H", "2a", 0.4621, 0.318, 0.9888], ["O", "2a", 0.0629, 0.3787, 0.3984], ["N", "2a", 0.3513, 0.7178, 0.5463], ["N", "2a", 0.3833, 0.001, 0.6764]], "relaxed_in": "r²SCAN+rVV10", "starting_structure": "a measured one from the Crystallography Open Database"}, "values": {"r²SCAN_gap_without_the_coupling_eV": 3.89, "r²SCAN_gap_with_the_coupling_eV": 3.89, "valence_top_at": "near k = (0.5, 0.48, −0.35)", "conduction_bottom_at": "Γ", "valence_spin_splitting_meV": 0, "conduction_spin_splitting_meV": 0, "conduction_spin_splitting_coefficient_α_eV_Å": "under 0.05"}, "ground_state": {"method": "r²SCAN+rVV10", "program": "dft", "energy_above_hull_meV_per_atom": 128, "magnetic_order": "none"}, "notes_on_the_results": {"notes": ["Without the coupling, neither edge is a threefold level that lies clear of the other bands, so no split-off energy is given.", "Spins at the valence edge: the band's two branches lie within 1 meV of each other. The edge lies 0.072 Å⁻¹ from the zone-boundary point k = (0.5, 0.5, −0.5), where time reversal makes them meet, and 1.0 meV higher than the band there. That is more than the splitting, so the edge has been moved by something else, and no linear coefficient describes it.", "Spins at the conduction edge: the band's two branches lie within 1 meV of each other. Near Γ they have no splitting that is linear in k, or one with a coefficient under 0.05 eV Å.", "The remaining notes are on the crystal's structure and ground state.", "Its volume ends 6% smaller than in the measured structure from which it began. The calculation leaves out thermal and zero-point expansion."]}, "run_times": {"this_property": ["r²SCAN single point (36 atoms, 36 k-points): 17 s on 4 vCPUs (AMD EPYC).", "r²SCAN single point (36 atoms, 112 k-points): 13 s on 16 vCPUs (AMD EPYC).", "r²SCAN single point with band energies, 3 runs (36 atoms, 36 k-points): from 9 s (bands at 25 k-points) to 14 s (bands at 69 k-points) on 16 vCPUs (AMD EPYC), summing to 32 s.", "r²SCAN+SOC single point with band energies (36 atoms, 36 k-points, with a search for the band edges over many further k-points): 72 s on 16 vCPUs (AMD EPYC).", "Together these used 32 vCPU-minutes."]}}